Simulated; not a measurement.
{"property": "XPS core-level shifts at a defect", "host": "bulk 2H-MoS₂", "formula": "MoS2", "space_group": "P6_3/mmc", "defect": "W on a site of Mo next to a vacancy of S", "symbol": "W_Mo–v_S(0)", "charge": 0, "series": ["Core-level shifts of W in bulk 2H-MoS₂", "Core-level shifts of the host's atoms around a guest on a site of Mo next to a vacancy of S in bulk 2H-MoS₂"], "method": "Every value is calculated by DFT, and not measured, in the plane-wave PAW program VASP 6.6.1. The cell has 120 sites, on the measured lattice (Physical Review B 65, 0921051, 2002), with one mean-value k-point, a cutoff of 320 eV and the PAW files Mo_sv, S_GW and W_sv. The start is the lowest state of this charge in an earlier search of many sites, shapes and spins, in r²SCAN and HSE06. Its relaxation is in the meta-GGA r²SCAN, as a closed shell. That state's bonds, charges and core levels are used to choose at most three atoms, within 5.5 Å of the defect. On that structure, r²SCAN, the screened hybrid HSE06 and the GGA PBEsol give each one's binding energy as the difference of two total energies (ΔSCF), without and with a whole core hole. Its electron leaves the cell, the valence electrons relax, and the atoms and the other core electrons are held. The hole has no spin, and there is no spin–orbit coupling. Such an energy holds a constant of the PAW file, so only its shift is given, from a reference in the same supercell. Our own code aligns each cell with the perfect one by its far atoms' core levels, and takes out the potential of a charged defect's images, as Kumagai and Oba's point charges (Phys. Rev. B 89, 195205) in the crystal's calculated static permittivity. Bader charges are from critic2, with the smooth valence density summed in the whole density's basins, so they can differ from all-electron ones. The warm-ups start from neutral atoms' density, which in a charged cell draws a harmless warning from VASP's mixer (BRMIX).", "definitions": "A positive shift is to a higher binding energy. It's that between two peaks of one sample, with one Fermi level, in the limit of few defects. A defect that moves the Fermi level also moves all the peaks together, which isn't counted. A charged defect's own potential is counted, with no screening by free carriers or by a nearby defect of the other sign. The initial-state part is from the Kohn–Sham core level in the ground state, and the screening part is the rest, which is negative where the electrons screen the hole better than at the reference. The final state is the one that an SCF with a closed shell reached, and there are no satellites, widths or intensities. Few atoms lie beside a dilute defect, so a shift doesn't show that its peak could be seen. A small v is a vacancy.", "lab_check": "This method missed its lab check, whose mark was a mean miss of 25%. On 36 shifts of a host's atom with one or two known bonds changed, r²SCAN's mean miss was 0.63 eV, or 56% of the measured shifts' mean size (59% in HSE06 and 52% in PBEsol). Of the 34 that were measured at 0.3 eV or more, it gave 33 the right sign and 1 almost no shift, but it gave the smaller shift of Si–H in silicon the wrong sign. All are lines of O, C, Si, Ge or As, so no metal's line was checked, and none was measured at a lone defect in a bulk crystal. They are of the same bond at a surface, at an interface or in a film, where its strain, screening and charge differ. Our shift was too large in 13 of the 14 where our defect was charged (mostly O–H), and too small in 15 of the 22 where it was neutral. On 6 shifts between two forms of a guest, mostly in heavily doped or implanted samples, r²SCAN's mean miss was 2.55 eV (89%), with every sign right. Most of that miss is from two shifts in SiO₂ between forms of opposite charge, which it made about 2.5 times too large.", "known_error": "In our tests in r²SCAN, a cell about twice as large moved 35 shifts at 16 charged defects by a mean 0.02 eV (1.5% of their mean size) and at most 0.08, and 12 shifts at 6 neutral ones by a mean 0.04 eV (6%) and at most 0.15, at a deep defect in silicon. A cutoff of 600 eV with harder PAW files for the light elements moved 20 shifts by a mean 0.01 eV (0.7%). Like atoms' core levels in the perfect cells differ by up to 0.04 eV, and mostly by under 0.01, so a shift of under 0.1 eV means little. Searching 61 defects again, with three times the random moves, found a lower state at 7 of their 183 stable charges (4%).", "notes": ["In our tests on a few gas molecules, the frozen core of this PAW file for S made S 2p shifts about 6% larger than all-electron ΔSCF's in PySCF.", "In our test on one pair of gas molecules, the frozen core of this PAW file for Mo made the Mo 3d shift 7% larger than all-electron ΔSCF's in PySCF."], "lines": [{"line": "W 4f", "atom": "W1", "which": "the defect's own W", "neighbours_in_r²SCAN": "5 S at 2.36 to 2.39 Å", "Bader_charge_in_r²SCAN_e": 1.18, "against": "the line of W_Mo(0) in the same crystal", "shift_eV": {"r²SCAN": -0.11, "HSE06": -0.08, "PBEsol": -0.11}, "agreement_between_methods": "The three methods don't settle the sign, as at least one is within 0.1 eV of zero. They span 0.03 eV.", "parts_in_r²SCAN_eV": {"initial_state": -0.02, "screening": -0.09}, "alignment_and_images_included_in_r²SCAN_eV": -0.09, "reference_sites_in_r²SCAN": [{"neighbours": "6 S at 2.40 Å", "Bader_charge_e": 1.39}]}, {"line": "S 2p", "atom": "S5", "which": "the S whose bonds the defect changes most, or one of several such, which is on or near a site of its own, 2.4 Å from the nearest part of the defect", "neighbours_in_r²SCAN": "1 W at 2.38 Å and 2 Mo at 2.41 to 2.42 Å", "Bader_charge_in_r²SCAN_e": -0.63, "against": "the line of S in the perfect crystal", "shift_eV": {"r²SCAN": 0.11, "HSE06": 0.12, "PBEsol": 0.1}, "agreement_between_methods": "The three methods don't settle the sign, as at least one is within 0.1 eV of zero. They span 0.02 eV, or 18% of their mean size.", "parts_in_r²SCAN_eV": {"initial_state": 0.09, "screening": 0.02}, "alignment_and_images_included_in_r²SCAN_eV": -0.1, "reference_sites_in_r²SCAN": [{"neighbours": "3 Mo at 2.40 Å", "Bader_charge_e": -0.62}]}, {"line": "Mo 3d", "atom": "Mo3", "which": "the Mo whose bonds the defect changes most, or one of several such, which is on or near a site of its own, 2.4 Å from the nearest part of the defect", "neighbours_in_r²SCAN": "5 S at 2.37 to 2.39 Å and 1 W at 3.06 Å", "Bader_charge_in_r²SCAN_e": 1.08, "against": "the line of Mo in the perfect crystal", "shift_eV": {"r²SCAN": -0.14, "HSE06": -0.11, "PBEsol": -0.14}, "agreement_between_methods": "The three methods agree on the sign. They span 0.03 eV, or 23% of their mean size.", "parts_in_r²SCAN_eV": {"initial_state": -0.04, "screening": -0.1}, "alignment_and_images_included_in_r²SCAN_eV": -0.1, "reference_sites_in_r²SCAN": [{"neighbours": "6 S at 2.40 Å", "Bader_charge_e": 1.24}]}], "structure_in_r²SCAN": {"shape": "One W lies on a 6-fold site of Mo, with 5 S at 2.36 to 2.39 Å. A 3-fold site of S is empty, 2.39 Å from the W.", "largest_force_eV_per_Å": 0.02, "triplet_above_the_closed_shell_at_this_structure_and_k_point_eV": 0.77, "nearest_and_most_shifted_atoms": {"columns": "atom, x, y and z (Å from the defect's middle), Bader charge (e), and initial-state shift (eV; Mo 3d, S 2p and W 4f) from its own site in the perfect crystal, or for one of the defect's own atoms from its reference", "rows": ["W1 -0.002 -0.883 0.802 +1.18 -0.02", "S2 -0.001 0.888 2.366 -0.67 -0.08", "Mo3 1.534 1.762 0.784 +1.08 -0.04", "Mo4 -1.538 1.762 0.786 +1.10 -0.04", "S5 -1.559 -1.854 2.323 -0.63 +0.09", "S6 1.557 -1.855 2.322 -0.63 +0.09", "S7 -1.543 -1.781 -0.788 -0.66 +0.03", "S8 1.539 -1.780 -0.789 -0.66 +0.03", "S9 1.540 3.555 -0.799 -0.64 +0.00", "S10 -1.543 3.556 -0.798 -0.64 +0.00", "S11 3.097 0.880 -0.798 -0.64 +0.00", "S12 -3.100 0.880 -0.797 -0.64 +0.00", "Mo13 -3.148 -0.922 0.765 +1.23 +0.01", "Mo14 3.144 -0.922 0.764 +1.23 +0.01", "Mo15 1.571 -3.677 0.735 +1.23 -0.03", "Mo16 -1.574 -3.678 0.738 +1.23 -0.03", "S17 3.157 0.911 2.314 -0.60 +0.08", "S18 -3.160 0.912 2.315 -0.60 +0.08", "S19 1.593 3.600 2.310 -0.61 +0.07", "S20 -1.595 3.601 2.311 -0.61 +0.07"]}, "references": {"W_Mo(0)": "One W lies on a 6-fold site of Mo, with 6 S at 2.40 Å."}, "primitive_cell_Å": ["3.1690 0.0000 0.0000", "-1.5845 2.7444 0.0000", "0.0000 0.0000 12.3240"], "supercell_matrix": [[4, 0, 0], [0, -1, -1], [3, 5, 0]], "nearest_image_Å": 12.7}, "run_times": ["r²SCAN relaxation in VASP, with core levels and a triplet's single point, 2 runs (119 to 120 atoms): 363 to 569 s each on 16 vCPUs (AMD EPYC).", "r²SCAN relaxation of the perfect cell in VASP, with core levels (120 atoms): 196 s on 16 vCPUs (AMD EPYC).", "r²SCAN single point in VASP, and its Bader charges in critic2, 3 runs (119 to 120 atoms): 120 to 220 s each on 16 vCPUs (AMD EPYC).", "r²SCAN single points without a core hole and with each, in VASP, from a semilocal warm-up, 4 runs (119 to 120 atoms): 333 to 1,386 s each on 16 vCPUs (AMD EPYC, Intel Xeon).", "HSE06 single point without a core hole, in VASP, from a semilocal warm-up, 3 runs (119 to 120 atoms): 895 to 1,398 s each on 16 vCPUs (AMD EPYC).", "HSE06 single point with a core hole, in VASP, from a semilocal warm-up, 6 runs (119 to 120 atoms): 765 to 1,241 s each on 16 vCPUs (AMD EPYC).", "PBEsol single points without a core hole and with each, in VASP, from a semilocal warm-up, 4 runs (119 to 120 atoms): 154 to 392 s each on 16 vCPUs (AMD EPYC).", "PBEsol single point without a core hole, in VASP, from a semilocal warm-up (120 atoms): 152 s on 16 vCPUs (AMD EPYC)."]}